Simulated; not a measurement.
{"series": "Wet etching by water, with 3 further water molecules: Si(CH₃)₂R–OSiH₃", "what_changes": "the group R on the centre", "about": "These values are gathered from the members' own records, and the series may have further members that aren't given here. A pair of members is compared in the methods that have both. The methods disagree on it if two put it in opposite orders, each by more than any stated margin, and it's otherwise too close to tell if one is within that margin. Signs are counted likewise. A percentage is null where the mean size is within the margin. Agreement between methods doesn't show that they're right.", "quantities": [{"quantity": "the free-energy barrier at 25 °C, in kJ/mol, as the largest rise from the separate reactants, their complex or an intermediate", "methods_and_checks": ["Each cluster is a free molecule, whose name gives the bond that breaks after a dash, or as atoms 1 and 2 of its SMILES, and one step's rate isn't a film's etch rate. The functionals' values are def2-TZVPD single points by PySCF 2.15.1, in SMD water unless another continuum is named, on B3LYP-D4's structures, which a learned potential proposed, and with B3LYP-D4's vibrations. Any CCSD(T) is Psi4 1.11's DLPNO, with MP2's correction to the basis limit and ωB97M-V's solvation. The separate reactants are the cluster alone, and the etchant with its waters, each at 1 mol/L but for water, which is pure. Every method's barrier is along the path whose top is the lowest found by ωB97M-V, though it may start from a minimum beside that path, and every method's highest free energy is on that same path, which needn't be the lowest by the other methods. These calculations missed their check against measurements. ωB97M-V's barriers are 13 kJ/mol (17%) off on average for molecules in water, and order 49 of 53 clearly different pairs rightly, but its differences are about as far off as the measured ones are large. Against films' etch rates it's 27 kJ/mol (30%) off for Si, Ge and their compounds, and 44 (54%) too low for metals' oxides. It orders only 24 of 35 clear pairs of films rightly, and wrongly makes nitride faster than silica in dilute HF, and Ge slower than Si in H₂O₂."], "members": [{"member": "SiH(CH₃)₂–OSiH₃", "note": "Direct.", "ωB97M-V": 120.8, "PBE0-D3(BJ)": 114.6, "r²SCAN-D4": 106.6, "LC-ωPBE-D3(BJ)": 118.5, "CCSD(T)": 135.6, "ωB97M-V in C-PCM": 128.1}, {"member": "Si(CH₃)₃–OSiH₃", "note": "Direct.", "ωB97M-V": 148.7, "PBE0-D3(BJ)": 147.3, "r²SCAN-D4": 139.8, "LC-ωPBE-D3(BJ)": 151.3, "CCSD(T)": 163.6, "ωB97M-V in C-PCM": 162.3}, {"member": "Si(C₂H₅)(CH₃)₂–OSiH₃", "note": "Direct.", "ωB97M-V": 136.1, "PBE0-D3(BJ)": 136.7, "r²SCAN-D4": 132.7, "LC-ωPBE-D3(BJ)": 137.2, "ωB97M-V in C-PCM": 157.9}, {"member": "Si(C(CH₃)₃)(CH₃)₂–OSiH₃", "note": "Direct.", "ωB97M-V": 159.5, "PBE0-D3(BJ)": 159.4, "r²SCAN-D4": 151.2, "LC-ωPBE-D3(BJ)": 164.1, "ωB97M-V in C-PCM": 172.8}, {"member": "Si(CH=CH₂)(CH₃)₂–OSiH₃", "note": "Direct.", "ωB97M-V": 137.4, "PBE0-D3(BJ)": 134.8, "r²SCAN-D4": 124.2, "LC-ωPBE-D3(BJ)": 136.9, "ωB97M-V in C-PCM": 152.8}, {"member": "Si(CH₂CH₂CF₃)(CH₃)₂–OSiH₃", "note": "Associative.", "ωB97M-V": 146.1, "PBE0-D3(BJ)": 149.7, "r²SCAN-D4": 142.9, "LC-ωPBE-D3(BJ)": 151.9, "ωB97M-V in C-PCM": 149.0}, {"member": "Si(CH₂Cl)(CH₃)₂–OSiH₃", "note": "Associative.", "ωB97M-V": 134.1, "PBE0-D3(BJ)": 129.7, "r²SCAN-D4": 122.8, "LC-ωPBE-D3(BJ)": 137.0, "ωB97M-V in C-PCM": 142.0}], "agreement": {"margin": 4.0, "all methods": {"on_each_member's_sign": {"agree": 7, "disagree": 0}, "on_each_pair's_order": {"agree": 15, "disagree": 1, "too_close_to_tell": 5}}, "PBE0-D3(BJ) against ωB97M-V": {"on_each_member's_sign": {"agree": 7, "disagree": 0}, "on_each_pair's_order": {"agree": 17, "disagree": 0, "too_close_to_tell": 4}, "mean_difference": -1.5, "mean_absolute_difference_as_percent_of_the_mean_size": 1.9, "mean_absolute_difference_in_changes_between_members_as_percent_of_their_mean_size": 27.0}, "r²SCAN-D4 against ωB97M-V": {"on_each_member's_sign": {"agree": 7, "disagree": 0}, "on_each_pair's_order": {"agree": 17, "disagree": 0, "too_close_to_tell": 4}, "mean_difference": -8.93, "mean_absolute_difference_as_percent_of_the_mean_size": 6.4, "mean_absolute_difference_in_changes_between_members_as_percent_of_their_mean_size": 35.8}, "LC-ωPBE-D3(BJ) against ωB97M-V": {"on_each_member's_sign": {"agree": 7, "disagree": 0}, "on_each_pair's_order": {"agree": 17, "disagree": 0, "too_close_to_tell": 4}, "mean_difference": 2.03, "mean_absolute_difference_as_percent_of_the_mean_size": 2.0, "mean_absolute_difference_in_changes_between_members_as_percent_of_their_mean_size": 23.4}, "ωB97M-V in C-PCM against ωB97M-V": {"on_each_member's_sign": {"agree": 7, "disagree": 0}, "on_each_pair's_order": {"agree": 15, "disagree": 1, "too_close_to_tell": 5}, "mean_difference": 11.7, "mean_absolute_difference_as_percent_of_the_mean_size": 8.4, "mean_absolute_difference_in_changes_between_members_as_percent_of_their_mean_size": 50.6}, "CCSD(T) against ωB97M-V": {"on_each_member's_sign": {"agree": 2, "disagree": 0}, "on_each_pair's_order": {"agree": 1, "disagree": 0}, "mean_difference": 14.9, "mean_absolute_difference_as_percent_of_the_mean_size": 11.0, "mean_absolute_difference_in_changes_between_members_as_percent_of_their_mean_size": 0.4}}}, {"quantity": "the path's highest free energy above the separate reactants at 25 °C, in kJ/mol", "methods_and_checks": ["Each cluster is a free molecule, whose name gives the bond that breaks after a dash, or as atoms 1 and 2 of its SMILES, and one step's rate isn't a film's etch rate. The functionals' values are def2-TZVPD single points by PySCF 2.15.1, in SMD water unless another continuum is named, on B3LYP-D4's structures, which a learned potential proposed, and with B3LYP-D4's vibrations. Any CCSD(T) is Psi4 1.11's DLPNO, with MP2's correction to the basis limit and ωB97M-V's solvation. The separate reactants are the cluster alone, and the etchant with its waters, each at 1 mol/L but for water, which is pure. Every method's barrier is along the path whose top is the lowest found by ωB97M-V, though it may start from a minimum beside that path, and every method's highest free energy is on that same path, which needn't be the lowest by the other methods. These calculations missed their check against measurements. ωB97M-V's barriers are 13 kJ/mol (17%) off on average for molecules in water, and order 49 of 53 clearly different pairs rightly, but its differences are about as far off as the measured ones are large. Against films' etch rates it's 27 kJ/mol (30%) off for Si, Ge and their compounds, and 44 (54%) too low for metals' oxides. It orders only 24 of 35 clear pairs of films rightly, and wrongly makes nitride faster than silica in dilute HF, and Ge slower than Si in H₂O₂."], "members": [{"member": "SiH(CH₃)₂–OSiH₃", "ωB97M-V": 120.8, "PBE0-D3(BJ)": 114.6, "r²SCAN-D4": 106.6, "LC-ωPBE-D3(BJ)": 118.5, "CCSD(T)": 135.6, "ωB97M-V in C-PCM": 128.1}, {"member": "Si(CH₃)₃–OSiH₃", "ωB97M-V": 148.7, "PBE0-D3(BJ)": 147.3, "r²SCAN-D4": 139.8, "LC-ωPBE-D3(BJ)": 151.3, "CCSD(T)": 163.6, "ωB97M-V in C-PCM": 162.3}, {"member": "Si(C₂H₅)(CH₃)₂–OSiH₃", "ωB97M-V": 136.1, "PBE0-D3(BJ)": 136.7, "r²SCAN-D4": 132.7, "LC-ωPBE-D3(BJ)": 137.2, "ωB97M-V in C-PCM": 157.9}, {"member": "Si(C(CH₃)₃)(CH₃)₂–OSiH₃", "ωB97M-V": 159.5, "PBE0-D3(BJ)": 159.4, "r²SCAN-D4": 151.2, "LC-ωPBE-D3(BJ)": 164.1, "ωB97M-V in C-PCM": 172.8}, {"member": "Si(CH=CH₂)(CH₃)₂–OSiH₃", "ωB97M-V": 137.4, "PBE0-D3(BJ)": 134.8, "r²SCAN-D4": 124.2, "LC-ωPBE-D3(BJ)": 136.9, "ωB97M-V in C-PCM": 152.8}, {"member": "Si(CH₂CH₂CF₃)(CH₃)₂–OSiH₃", "ωB97M-V": 146.1, "PBE0-D3(BJ)": 149.7, "r²SCAN-D4": 142.9, "LC-ωPBE-D3(BJ)": 151.9, "ωB97M-V in C-PCM": 149.0}, {"member": "Si(CH₂Cl)(CH₃)₂–OSiH₃", "ωB97M-V": 134.1, "PBE0-D3(BJ)": 129.7, "r²SCAN-D4": 122.8, "LC-ωPBE-D3(BJ)": 137.0, "ωB97M-V in C-PCM": 142.0}], "agreement": {"margin": 4.0, "all methods": {"on_each_member's_sign": {"agree": 7, "disagree": 0}, "on_each_pair's_order": {"agree": 15, "disagree": 1, "too_close_to_tell": 5}}, "PBE0-D3(BJ) against ωB97M-V": {"on_each_member's_sign": {"agree": 7, "disagree": 0}, "on_each_pair's_order": {"agree": 17, "disagree": 0, "too_close_to_tell": 4}, "mean_difference": -1.5, "mean_absolute_difference_as_percent_of_the_mean_size": 1.9, "mean_absolute_difference_in_changes_between_members_as_percent_of_their_mean_size": 27.0}, "r²SCAN-D4 against ωB97M-V": {"on_each_member's_sign": {"agree": 7, "disagree": 0}, "on_each_pair's_order": {"agree": 17, "disagree": 0, "too_close_to_tell": 4}, "mean_difference": -8.93, "mean_absolute_difference_as_percent_of_the_mean_size": 6.4, "mean_absolute_difference_in_changes_between_members_as_percent_of_their_mean_size": 35.8}, "LC-ωPBE-D3(BJ) against ωB97M-V": {"on_each_member's_sign": {"agree": 7, "disagree": 0}, "on_each_pair's_order": {"agree": 17, "disagree": 0, "too_close_to_tell": 4}, "mean_difference": 2.03, "mean_absolute_difference_as_percent_of_the_mean_size": 2.0, "mean_absolute_difference_in_changes_between_members_as_percent_of_their_mean_size": 23.4}, "ωB97M-V in C-PCM against ωB97M-V": {"on_each_member's_sign": {"agree": 7, "disagree": 0}, "on_each_pair's_order": {"agree": 15, "disagree": 1, "too_close_to_tell": 5}, "mean_difference": 11.7, "mean_absolute_difference_as_percent_of_the_mean_size": 8.4, "mean_absolute_difference_in_changes_between_members_as_percent_of_their_mean_size": 50.6}, "CCSD(T) against ωB97M-V": {"on_each_member's_sign": {"agree": 2, "disagree": 0}, "on_each_pair's_order": {"agree": 1, "disagree": 0}, "mean_difference": 14.9, "mean_absolute_difference_as_percent_of_the_mean_size": 11.0, "mean_absolute_difference_in_changes_between_members_as_percent_of_their_mean_size": 0.4}}}, {"quantity": "the free energy of the whole reaction with the neutral reagent, between separate molecules with no explicit water at 25 °C, in kJ/mol", "methods_and_checks": ["Each cluster is a free molecule, whose name gives the bond that breaks after a dash, or as atoms 1 and 2 of its SMILES, and one step's rate isn't a film's etch rate. The functionals' values are def2-TZVPD single points by PySCF 2.15.1, in SMD water unless another continuum is named, on B3LYP-D4's structures, which a learned potential proposed, and with B3LYP-D4's vibrations. Any CCSD(T) is Psi4 1.11's DLPNO, with MP2's correction to the basis limit and ωB97M-V's solvation. The separate reactants are the cluster alone, and the etchant with its waters, each at 1 mol/L but for water, which is pure.", "Against eight measured equilibria, ωB97M-V's net reactions are 28 kJ/mol (109%) too favourable for the four in which HF replaces a borate's OH, and 6 (47%) off on average for the rest."], "members": [{"member": "SiH(CH₃)₂–OSiH₃", "ωB97M-V": 6.6, "PBE0-D3(BJ)": 7.6, "r²SCAN-D4": 6.0, "LC-ωPBE-D3(BJ)": 9.1, "CCSD(T)": 8.9, "ωB97M-V in C-PCM": 7.0}, {"member": "Si(CH₃)₃–OSiH₃", "ωB97M-V": 7.7, "PBE0-D3(BJ)": 8.8, "r²SCAN-D4": 7.4, "LC-ωPBE-D3(BJ)": 10.3, "CCSD(T)": 9.7, "ωB97M-V in C-PCM": 8.1}, {"member": "Si(C₂H₅)(CH₃)₂–OSiH₃", "ωB97M-V": 8.2, "PBE0-D3(BJ)": 9.1, "r²SCAN-D4": 7.6, "LC-ωPBE-D3(BJ)": 10.9, "CCSD(T)": 9.9, "ωB97M-V in C-PCM": 9.0}, {"member": "Si(C(CH₃)₃)(CH₃)₂–OSiH₃", "ωB97M-V": 8.1, "PBE0-D3(BJ)": 9.0, "r²SCAN-D4": 7.3, "LC-ωPBE-D3(BJ)": 11.3, "CCSD(T)": 9.4, "ωB97M-V in C-PCM": 8.9}, {"member": "Si(CH=CH₂)(CH₃)₂–OSiH₃", "ωB97M-V": 8.2, "PBE0-D3(BJ)": 9.3, "r²SCAN-D4": 7.7, "LC-ωPBE-D3(BJ)": 11.2, "CCSD(T)": 10.1, "ωB97M-V in C-PCM": 8.5}, {"member": "Si(CH₂CH₂CF₃)(CH₃)₂–OSiH₃", "ωB97M-V": 9.0, "PBE0-D3(BJ)": 10.0, "r²SCAN-D4": 8.2, "LC-ωPBE-D3(BJ)": 11.9, "CCSD(T)": 10.8, "ωB97M-V in C-PCM": 9.5}, {"member": "Si(CH₂Cl)(CH₃)₂–OSiH₃", "ωB97M-V": 7.6, "PBE0-D3(BJ)": 8.1, "r²SCAN-D4": 6.5, "LC-ωPBE-D3(BJ)": 10.4, "CCSD(T)": 9.5, "ωB97M-V in C-PCM": 7.9}], "agreement": {"margin": 4.0, "all methods": {"on_each_member's_sign": {"agree": 7, "disagree": 0}, "on_each_pair's_order": {"agree": 0, "disagree": 0, "too_close_to_tell": 21}}, "PBE0-D3(BJ) against ωB97M-V": {"on_each_member's_sign": {"agree": 7, "disagree": 0}, "on_each_pair's_order": {"agree": 0, "disagree": 0, "too_close_to_tell": 21}, "mean_difference": 0.929, "mean_absolute_difference_as_percent_of_the_mean_size": 11.7, "mean_absolute_difference_in_changes_between_members_as_percent_of_their_mean_size": null}, "r²SCAN-D4 against ωB97M-V": {"on_each_member's_sign": {"agree": 7, "disagree": 0}, "on_each_pair's_order": {"agree": 0, "disagree": 0, "too_close_to_tell": 21}, "mean_difference": -0.671, "mean_absolute_difference_as_percent_of_the_mean_size": 8.5, "mean_absolute_difference_in_changes_between_members_as_percent_of_their_mean_size": null}, "LC-ωPBE-D3(BJ) against ωB97M-V": {"on_each_member's_sign": {"agree": 7, "disagree": 0}, "on_each_pair's_order": {"agree": 0, "disagree": 0, "too_close_to_tell": 21}, "mean_difference": 2.81, "mean_absolute_difference_as_percent_of_the_mean_size": 35.6, "mean_absolute_difference_in_changes_between_members_as_percent_of_their_mean_size": null}, "CCSD(T) against ωB97M-V": {"on_each_member's_sign": {"agree": 7, "disagree": 0}, "on_each_pair's_order": {"agree": 0, "disagree": 0, "too_close_to_tell": 21}, "mean_difference": 1.84, "mean_absolute_difference_as_percent_of_the_mean_size": 23.3, "mean_absolute_difference_in_changes_between_members_as_percent_of_their_mean_size": null}, "ωB97M-V in C-PCM against ωB97M-V": {"on_each_member's_sign": {"agree": 7, "disagree": 0}, "on_each_pair's_order": {"agree": 0, "disagree": 0, "too_close_to_tell": 21}, "mean_difference": 0.5, "mean_absolute_difference_as_percent_of_the_mean_size": 6.3, "mean_absolute_difference_in_changes_between_members_as_percent_of_their_mean_size": null}}}]}